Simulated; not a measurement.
{"formula": "Cs2NaAu3(CN)6", "space_group": "P6_3/mmc", "property": "band gap", "method": {"name": "HSE06, without phonons or spin–orbit coupling, but for the values that name the coupling", "program": "dft", "known_error": "In our tests on 150 semiconductors to which it gave 1 to 4 eV, HSE06 missed the measured gap by 0.3 eV on average, and was up to about 1 eV too narrow in ionic ones."}, "notes": ["The change that spin–orbit coupling makes to the gap is from HSE06 made self-consistent with it.", "HSE06's band edges weren't searched for again with the coupling, so its gap with that may really be narrower.", "In our tests on 16 gaps under 4 eV, HSE06 with the coupling was 0.2 eV narrower than measured on average, and it can be 1 eV narrower in an ionic crystal."], "caution": "The crystal's structure or ground state is in some doubt; see the notes after the results.", "values": {"band_gap_eV": 3.09, "gap_type": "direct", "valence_top_at": "Γ", "conduction_bottom_at": "Γ", "least_direct_gap_eV": 3.09, "band_gap_with_spin_orbit_eV": 2.84, "least_direct_gap_with_spin_orbit_eV": 2.84}, "structure": {"cell": {"a": 6.981, "c": 18.354}, "sites": [["Cs", "4f", "1/3", "2/3", 0.0594], ["Na", "2a", 0, 0, 0], ["Au", "6h", 0.8288, 0.6576, 0.25], ["C", "12k", 0.1685, 0.337, 0.6424], ["N", "12k", 0.1644, 0.3288, 0.5792]], "relaxed_in": "r²SCAN", "starting_structure": "a calculated one from the Materials Project"}, "ground_state": {"method": "r²SCAN", "program": "dft", "energy_above_hull_meV_per_atom": 104, "band_gap_eV": 2.48, "band_gap_with_spin_orbit_eV": 2.23, "magnetic_order": "none"}, "notes_on_the_results": {"notes": ["The remaining notes are on the crystal's structure and ground state.", "The ground state's band edges weren't searched for again with spin–orbit coupling, so its gap with that may be too wide."]}, "run_times": {"this_property": ["HSE06 single point (36 atoms, 32 k-points): 31 s on 32 vCPUs (AMD EPYC).", "HSE06 single point (36 atoms, 9 k-points): 22 s on 16 vCPUs (AMD EPYC).", "HSE06+SOC single point (36 atoms, 9 k-points): 85 s on 32 vCPUs (AMD EPYC).", "Together these used 68 vCPU-minutes."]}}